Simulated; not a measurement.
{"formula": "Cs2MgGe3Se8", "space_group": "P2_12_12_1", "property": "a calculation that gave no result", "of": "the gap in a hybrid made for molecules, with unscreened exchange at long range", "method": {"name": "a long-range corrected hybrid, starting from the crystal as relaxed in r²SCAN+rVV10", "program": "The DFT code and perhaps", "settings": {"hybrid": "LC-wPBE"}, "in_general": "CAM-B3LYP (Yanai et al., 2004) and LC-ωPBE (Vydrov and Scuseria, 2006) lack a crystal's screening. Spin–orbit coupling and zero-point motion are left out. Allowing for those, in our tests CAM-B3LYP's gaps were 1 to 3 eV too wide in semiconductors and main-group oxides, and LC-ωPBE's 4 to 5, reaching 5 and 7 with partly filled d shells. CAM-B3LYP was within about 1 eV in alkali halides and alkaline-earth fluorides. The DFT code gives the levels and the moments. Our own scripts find the band edges, taking levels between the k-mesh's points from a like hybrid of shorter range."}, "notes": ["Its times may leave out other runs that it had begun."], "structure": {"cell": {"a": 7.677, "b": 12.608, "c": 17.796}, "sites": [["Cs", "4a", 0.2292, 0.1865, 0.3487], ["Cs", "4a", 0.243, 0.122, 0.947], ["Mg", "4a", 0.0151, 0.0013, 0.6531], ["Ge", "4a", 0.0136, 0.5252, 0.3459], ["Ge", "4a", 0.2363, 0.5527, 0.6767], ["Ge", "4a", 0.241, 0.5614, 0.0168], ["Se", "4a", -0.0026, 0.4007, 0.4496], ["Se", "4a", 0.0066, 0.9105, 0.2632], ["Se", "4a", 0.0074, 0.1247, 0.7679], ["Se", "4a", 0.0145, 0.1226, 0.5361], ["Se", "4a", 0.2203, 0.3688, 0.6409], ["Se", "4a", 0.2321, 0.1324, 0.151], ["Se", "4a", 0.2342, 0.3774, 0.0512], ["Se", "4a", 0.2397, 0.3703, 0.8427]], "relaxed_in": "r²SCAN+rVV10", "starting_structure": "a measured one from the Crystallography Open Database"}, "notes_on_the_results": {"notes": ["The run of LC-ωPBE didn't finish."]}, "run_times": {"this_calculation": ["LC-ωPBE single point (56 atoms, 4 k-points): 16 min on 32 vCPUs (AMD EPYC).", "The DFT code, double-range-separated hybrid single point with band energies, unfinished (56 atoms, 4 k-points, bands at 3 k-points): 10 h on 32 vCPUs (Intel Xeon).", "Together these used 328 vCPU-hours."]}}